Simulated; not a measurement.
{"formula": "Ca3EuV4O12", "space_group": "Pm", "property": "band gap", "method": {"name": "HSE06, without phonons or spin–orbit coupling", "program": "dft", "known_error": "In our tests HSE06 left no gap in two magnets that are measured to have one of about 1 eV or more."}, "notes": ["The calculation keeps the crystal's symmetry, so it could miss a gap that needs orbitals or charges to order, or atoms to pair.", "The remaining notes are on the crystal's structure and ground state.", "r²SCAN puts Eu's filled 4f levels too high, which narrows the gap of a compound of divalent Eu or closes it, and its volume can be 5% too small. It also binds trivalent Eu too weakly, by about 0.6 eV for each Eu atom beyond its usual error, in our test against measurement.", "r²SCAN+U can choose the wrong magnetic order, or give one to a crystal that really has none."], "caution": "The crystal's structure or ground state is in some doubt; see the notes after the results.", "values": {"band_gap_eV": 0.0, "sizes_of_the_largest_moments_within_atomic_spheres_μB": {"Eu": 6.21, "V": 0.94}}, "structure": {"cell": {"a": 5.289, "b": 7.715, "c": 5.361, "beta": 90.08}, "sites": [["Ca", "1a", 0, 0, 0], ["Ca", "1a", 0.495, 0, 0.5024], ["Ca", "1b", 0.5017, 0.5, 0.5774], ["Eu", "1b", 0.9941, 0.5, 0.0731], ["V", "2c", 0.497, 0.2468, 0.0399], ["V", "2c", 0.998, 0.2472, 0.54], ["O", "1a", 0.5634, 0, 0.059], ["O", "1a", 0.9304, 0, 0.5492], ["O", "1b", 0.0637, 0.5, 0.5337], ["O", "1b", 0.4367, 0.5, 0.0215], ["O", "2c", 0.2121, 0.2198, 0.2405], ["O", "2c", 0.2793, 0.2153, 0.7429], ["O", "2c", 0.7148, 0.285, 0.3357], ["O", "2c", 0.7801, 0.2778, 0.8356]], "relaxed_in": "r²SCAN+U (U = 1 eV on V)", "starting_structure": "a guess, made by putting other elements into another crystal's structure, and relaxing or resizing it with learned potentials"}, "ground_state": {"method": "r²SCAN+U", "program": "dft", "energy_above_hull_meV_per_atom": 0, "band_gap_eV": 0.0, "magnetic_order": "ferrimagnetic", "kind_of_order_is_decided_in_this_method": false}, "notes_on_the_results": {"notes": ["Neither spin has a gap at the Fermi level in HSE06.", "The remaining notes are on the crystal's structure and ground state.", "Its Eu has a moment of about 6 μB, which marks it as trivalent, or nearly so. The real trivalent ion has no moment in its ground state, since its orbital moment, which is left out here, cancels its spin. r²SCAN+U also puts its one empty majority-spin 4f level at or just above the Fermi level, which closes any real gap or makes it far too narrow.", "The magnetic order is undecided, since most of the net moment is that of Eu spins, alone or in chains or layers, on which the other spins' couplings largely cancel, and no order was obtained that differs only in that these alternate.", "The crystal comes out as a metal with its U, which suits insulators: a U favours moments, and an order of charges or orbitals that would open a gap can be missed."]}, "run_times": {"this_property": ["HSE06 single point with band energies, 2 runs (20 atoms, 64 k-points, bands at 4 k-points, spin-polarised): 4.5 to 5.5 min each on 16 vCPUs (Intel Xeon).", "PBEsol+U single point, 2 runs (20 atoms, 12 k-points, spin-polarised): 32 to 84 s each on 4 vCPUs (Intel Xeon).", "PBEsol+U search for the lowest filling of the orbitals (20 atoms, 12 k-points, spin-polarised, light settings): 7.0 min on 4 vCPUs (Intel Xeon).", "Together these used 3.3 vCPU-hours."]}}